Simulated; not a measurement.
{"formula": "LaNiCuAl", "space_group": "R3m", "property": "surface energy and work function", "of": {"face": "(1 0 -1 4)", "terminations": ["Cu, with LaAl at 0.52 Å beneath it as cut", "Ni, with LaAl at 0.66 Å beneath it as cut"]}, "method": {"name": "r²SCAN on a slab", "program": "dft", "known_error": "In our r²SCAN tests, work functions were 0.2 eV too low on average and up to 0.7 (37 faces of 16 crystals), and five elements' mean surface energies within 21% of measurement; compounds' are untested."}, "notes": ["The slab has no spin, so any moment that Ni would take up at the face is left out.", "The surface stress is rough: in our test on one face of a metal, it went from 0.8 to 1.9 N/m with the mesh and the thickness.", "The cut breaks 13.6 La–Al (3.40 to 3.55 Å), 6.8 La–Cu (2.90 to 3.18 Å), 6.8 La–Ni (2.81 to 3.23 Å), 6.8 Ni–Cu (2.57 Å), 3.4 Cu–Al (2.51 Å) and 3.4 Ni–Al (2.46 Å) bonds per nm², for the two new faces together.", "The slab's two sides differ, so its energy and stress are their means, and any pair of numbers is in the order of the terminations.", "The slab is bare and stoichiometric. A learned potential (PET-OMat) chose its cut and starting positions, from which r²SCAN relaxed it, with its middle held. A reconstruction may have been missed, and no other thickness was tried."], "values": {"mean_surface_energy_J_per_m2": 1.14, "work_function_eV": [3.28, 2.81], "mean_tensile_surface_stress_averaged_over_directions_N_per_m": 0.8, "outer_atoms_move_out_from_slab_middle_A": [{"Cu": -0.24}, {"Ni": -0.82}]}, "structure": {"cell": {"a": 4.244, "c": 14.762}, "sites": [["La", "3a", 0, 0, 0], ["Ni", "3a", 0, 0, 0.1902], ["Cu", "3a", 0, 0, 0.8037], ["Al", "3a", 0, 0, 0.5073]], "relaxed_in": "r²SCAN", "starting_structure": "a calculated one from the Alexandria database", "slab": {"atoms": 24, "thickness_A": 15.6, "surface_cell": {"a": 4.24, "b": 6.94, "gamma": 90.0}}}, "ground_state": {"method": "r²SCAN", "program": "dft", "energy_above_hull_meV_per_atom": 23, "magnetic_order": "none"}, "run_times": {"this_property": ["The learned potential PET-OMat, first guess at the structure, which DFT may not use (4 atoms): 12 s on 4 vCPUs (AMD EPYC).", "The learned potential PET-OMat, screening and relaxations of candidate slabs, 3 runs (at most 112 atoms): from 37 s (1 face) to 2.8 min (13 faces) on 16 vCPUs, summing to 4.0 min.", "r²SCAN relaxation in a fixed cell, 5 runs (cell with vacuum): from 21 s (12 atoms, 81 k-points, 5 steps) to 2.3 min (32 atoms, 36 k-points, 5 steps) on 16 vCPUs, summing to 4.7 min.", "r²SCAN single point, 5 runs: from 70 s (12 atoms, 169 k-points, cell with vacuum) to 3.5 min (4 atoms, 3,211 k-points) on 4 vCPUs, summing to 10 min.", "r²SCAN single point, 4 runs: from 48 s (8 atoms, 1,482 k-points) to 3.3 min (32 atoms, 78 k-points, cell with vacuum) on 16 vCPUs, summing to 6.2 min.", "Together these used 4.6 vCPU-hours.", "These runs were for 5 cuts of its faces together."]}}